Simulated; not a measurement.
{"formula": "CrNb3(PO4)6", "space_group": "R3", "property": "Bader charges", "method": {"name": "r²SCAN+U (U = 1 eV on Cr), with Bader's analysis of the density", "program": "our DFT code", "known_error": "In our tests on over 100 crystals, our DFT code's and VASP's mean charges of an element differed by 0.01 e in the median, and by about 0.3 e at most, in perchlorates, where our DFT code's match a calculation with all the electrons."}, "notes": ["Sites are numbered by element in the order of the structure's list, and are given only where an element's atoms differ by 0.05 e or more.", "A Bader charge is not an oxidation state: in a salt it's usually smaller, and in an alloy it also counts how the atoms share the space.", "Our own script averages the atoms' charges, and gives any maximum of the density on a bond between two like atoms of a non-metal or metalloid to those atoms.", "The remaining notes are on the crystal's structure and ground state.", "In our tests on oxides, the gap in r²SCAN with a U missed measured ones by 0.5 eV on average, and was about as often too wide as too narrow.", "r²SCAN+U can choose the wrong magnetic order, or give one to a crystal that really has none."], "caution": "The crystal's structure or ground state is in some doubt; see the notes after the results.", "structure": {"cell": {"a": 8.615, "c": 22.204}, "sites": [["Cr", "3a", 0, 0, 0.0013], ["Nb", "3a", 0, 0, 0.2176], ["Nb", "3a", 0, 0, 0.4991], ["Nb", "3a", 0, 0, 0.715], ["P", "9b", 0.0042, 0.2789, 0.1051], ["P", "9b", 0.0084, 0.7183, 0.6083], ["O", "9b", 0.0159, 0.824, 0.5513], ["O", "9b", 0.048, 0.2106, 0.7622], ["O", "9b", 0.013, 0.8199, 0.2661], ["O", "9b", 0.0558, 0.2088, 0.0518], ["O", "9b", 0.1535, 0.4739, 0.1165], ["O", "9b", 0.1609, 0.4731, 0.83], ["O", "9b", 0.1736, 0.709, 0.3286], ["O", "9b", 0.1812, 0.7209, 0.6161]], "relaxed_in": "r²SCAN+U (U = 1 eV on Cr)", "starting_structure": "a calculated one from the Materials Project"}, "values": {"mean_charges_e": {"Cr": 2.06, "Nb": 3.04, "P": 3.92, "O": -1.44}, "charges_of_unlike_sites_e": {"O1": -1.44, "O2": -1.42, "O3": -1.41, "O4": -1.49, "O5": -1.42, "O6": -1.45, "O7": -1.44, "O8": -1.48}, "mean_basin_volumes_Å3": {"Cr": 7.5, "Nb": 8.8, "P": 2.8, "O": 16.3}}, "ground_state": {"method": "r²SCAN+U", "program": "our DFT code", "energy_above_hull_meV_per_atom": 0, "magnetic_order": "ferromagnetic", "kind_of_order_is_decided_in_this_method": false}, "notes_on_the_results": {"notes": ["The basins leave out 7% of the cell, where the density is under 0.001 electrons per bohr³.", "The remaining notes are on the crystal's structure and ground state.", "The magnetic order is undecided, since the lowest states are too close to rank with confidence. The spins lie 8.6 Å or more apart and hardly couple, so they would be paramagnetic at all but the lowest temperatures."]}, "run_times": {"this_property": ["Our DFT code, r²SCAN+U single point with Bader charges (34 atoms, 98 k-points, spin-polarised): 60 s on 16 vCPUs (AMD EPYC)."]}}